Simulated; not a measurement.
{"formula": "Ta2VSi6", "space_group": "C222", "property": "Bader charges", "method": {"name": "r²SCAN, with Bader's analysis of the density", "program": "our DFT code", "known_error": "In our tests on over 100 crystals, our DFT code's and VASP's mean charges of an element differed by 0.01 e in the median, and by about 0.3 e at most, in perchlorates, where our DFT code's match a calculation with all the electrons."}, "notes": ["A Bader charge is not an oxidation state: in a salt it's usually smaller, and in an alloy it also counts how the atoms share the space.", "Our own script averages the atoms' charges, and gives any maximum of the density on a bond between two like atoms of a non-metal or metalloid to those atoms.", "Electrons between the atoms, as in an electride, count as an atom's unless the density has a maximum there.", "The values leave out spin–orbit coupling."], "structure": {"cell": {"a": 4.679, "b": 8.21, "c": 6.485}, "sites": [["Ta", "4k", 0.25, 0.25, 0.664], ["V", "2a", 0, 0, 0], ["Si", "4g", 0, 0.3419, 0], ["Si", "8l", 0.2434, 0.423, 0.3265]], "relaxed_in": "r²SCAN", "starting_structure": "a calculated one from the Alexandria database"}, "values": {"mean_charges_e": {"Ta": 0.92, "V": 0.94, "Si": -0.46}, "mean_basin_volumes_Å3": {"Ta": 13.7, "V": 10.1, "Si": 14.5}}, "ground_state": {"method": "r²SCAN", "program": "our DFT code", "energy_above_hull_meV_per_atom": 20, "magnetic_order": "none"}, "run_times": {"this_property": ["Our DFT code, r²SCAN single point with Bader charges (9 atoms, 756 k-points): 41 s on 4 vCPUs (AMD EPYC)."]}}